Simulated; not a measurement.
{"film": "amorphous In–Ga–Zn oxide (In:Ga:Zn = 1:1:4)", "defect": "one added H", "method": "Plane-wave PAW DFT in VASP 6.6.1, with the potentials In_d, Ga_d_GW, Zn, O and H, at 450 eV, in a periodic amorphous cell of about 72 metal atoms, made self-consistent at the one k-point (¼, ¼, ¼). Each run begins with a rough one in PBEsol, which in a charged cell gives a BRMIX warning, as it starts from neutral atoms. Every run is a single point at a structure that r²SCAN relaxed in our DFT code, in a cell that a learned potential had quenched. A defect's structure is a minimum from a search about one site. It needn't be the lowest there, nor its charge the stable one. The cell has one defect for about 100 O, and a uniform background cancels any charge. Its O are matched to the perfect film's by the least movement, which also names any vacant site, and a distance from the defect is from the nearest of that site and its H. r²SCAN and LAK are meta-GGAs, and HSE06 is a screened hybrid. A shift is a core electron's binding energy, as XPS sees it, less its element's mean in the perfect cell. An initial-state shift has no hole, and is that of the depth of r²SCAN's 1s level, for the metals too. A shift with the hole comes from the cost in total energy of taking an electron from one atom's O 1s, In 3d, Ga 2p or Zn 2p shell and out of the cell, while the valence electrons relax, without spin, and the atoms and the other core electrons are held. That cost less the 1s level's depth is set against its mean over eight O, or two atoms of that metal, drawn at random from the perfect cell, and the difference is added to the initial-state shift. A defect's cell is aligned with the perfect one on the levels of the half of the atoms that lie furthest from the defect. The atoms described are any hydroxyl's O, the nearest metal to any H on metal and, where electrons are trapped, the nearby metal or pair of metals whose spheres gain most s electrons in r²SCAN. Beside an H, those must also match the metals that hold the electrons in our DFT code. If that leaves no O or no metal, the most changed one is added, which is that within 4 Å whose 1s level the defect moves most, up or down. In, Ga and Zn count as bonded to O within 2.65, 2.35 and 2.5 Å, and to H within 2.45, 2.2 and 2.25, and H to O within 1.3.", "film's_making": "The film is modelled by 6 cubic, periodic and stoichiometric cells of 156 atoms, with no surface and no hydrogen of their own. A learned potential cooled each from a melt, at 10 K/ps from 1,900 to 700 K, at no pressure. 2 more of this film's cells were dropped for beginning to crystallise. r²SCAN relaxed the cells to zero pressure, though a cube keeps a shear stress of about 1 GPa, and aged them: it put a vacancy (neutral, and +2) or a proton at each O, or a hydride beside each metal atom, relaxed, undid that and relaxed again, and kept any form that was over 0.04 eV lower with no O–O or metal–metal bond. A wider search can still find lower ones. A sputtered or ALD film isn't made so, and its structure may differ.", "known_errors": "An initial-state shift can have the wrong sign beside a defect: in our first 450 or so defects, r²SCAN's hole added 0.4 to 1.0 eV at a hydroxyl, and took 0.3 to 1.0 eV from a metal with trapped electrons, 0.2 ± 0.1 from a hydride's metal and 0.1 ± 0.2 from an O beside a vacancy. Beside a charged defect that was alone, with no free carriers, the shifts would be roughly 0.2 eV higher for each positive charge and lower for each negative one, which can be 100% of them, and that isn't added. The few drawn atoms leave the zero of the shifts with a hole unsure by about 0.04 eV, or 8% of a shift of 0.5 eV. In five defects' cells, a cutoff of 600 eV or four k-points moved r²SCAN's shifts by at most 0.01 eV, or 2% of their mean size. Between gases, such shifts were within about 5% of those of PySCF with all electrons, though each metal had only two or three gases. No larger cell was tried, and no second code has repeated a film.", "lab_check": "Against hydroxyls' measured O 1s shifts in eight crystalline hydroxides and oxyhydroxides, r²SCAN's were 14% (0.16 eV) off on average, mostly too small, which passes our bar of 25%. LAK's and HSE06's were 12% off. In amorphous InGaZnO₄, ZnGa₂O₄ and ZnAl₂O₄, seven separations of O 1s from a metal's line, less the same in that metal's own oxide, were 92% (0.23 eV) off in r²SCAN, which misses that bar, though the sources themselves scatter by 0.1 to 0.3 eV. The shifts of metal–metal bonds in GaSe and InSe had the right sign and were 33% too small, but are too few for a test. No shift at a vacancy or a hydride was checked.", "series": "XPS shifts: added H atoms in amorphous In–Ga–Zn oxide (In:Ga:Zn = 1:1:4)", "cell": {"name": "cell 6, site 102", "atoms_with_no_defect": "In12 Ga12 Zn48 O84", "side_Å": 12.51, "film's_density_g/cm³": 5.7}, "charge": "−1", "hydrogen_is": "a hydroxyl", "atoms_within_4_Å_of_the_defect_or_described_below,_by_their_numbers_in_this_cell,_xyz_in_Å": "H 156: 0.00 0.00 0.00; O 130: -0.02 -0.96 -0.37; O 80: 0.03 1.30 0.83; Zn 69: -1.24 -1.55 1.18; Zn 59: -0.93 -0.97 -2.16; Zn 54: 1.64 1.95 -0.04; Zn 35: 1.93 -1.63 -0.57; O 103: -2.06 0.66 -1.86; Zn 39: 0.06 0.84 2.75; O 102: -0.08 -1.09 2.78; O 131: 2.95 0.11 -0.55; O 120: -2.71 -0.11 1.29; O 117: 1.08 2.17 -1.95; Zn 68: -0.88 2.34 -2.01; Ga 17: -3.23 0.49 -0.41; In 7: -1.10 3.12 1.12; O 121: 0.40 -0.54 -3.60; Zn 71: 1.67 -1.98 2.62; O 74: 2.20 -2.88 0.95; O 91: 0.60 -3.55 -1.36; Ga 22: 3.78 0.24 1.11; O 149: -3.04 2.50 0.32; Zn 32: -3.59 -2.49 1.06", "about_this_form": ["Its H is bonded as at charge +1, and metals nearby trap the two further electrons. Except in Ga-rich films with no In, such forms nearly always lie over their site's form at +1 in HSE06, even with the Fermi level at the conduction edge.", "The film doesn't go back once this defect is undone, so its changes include a lasting rearrangement."], "atoms": [{"line": "O 1s of atom 130", "is": "a hydroxyl's O", "neighbours_(and_how_many_O_each_metal_has)": "Zn at 2.01 Å (4 O), Zn at 2.06 Å (3 O), Zn at 2.08 Å (5 O); H at 1.025 Å", "from_the_defect_Å": 1.03, "in_the_perfect_film": "Zn at 1.95 Å (4 O), Zn at 2.00 Å (4 O), Zn at 2.02 Å (5 O), Zn at 2.02 Å (4 O)", "moved_from_there_Å": 0.49, "initial-state_shift_in_r²SCAN_eV": 0.68, "of_which_the_change_from_the_perfect_film_eV": 0.61, "shift_with_the_hole_eV": {"r²SCAN": 0.99, "LAK": 1.07, "HSE06": 0.96}}, {"line": "Zn 2p of atom 69", "is": "a metal with a share of the trapped electrons", "neighbours": "O at 2.03, 2.06 and 2.06 Å; nearest metal Zn at 2.45 Å", "from_the_defect_Å": 2.31, "in_the_perfect_film": "O at 1.93, 1.95, 1.99 and 2.02 Å; nearest metal Zn at 2.96 Å", "moved_from_there_Å": 0.7, "s_electrons_gained_in_r²SCAN": 0.08, "initial-state_shift_in_r²SCAN_eV": 0.94, "of_which_the_change_from_the_perfect_film_eV": 0.98, "shift_with_the_hole_eV": {"r²SCAN": 0.28, "LAK": 0.28, "HSE06": 0.24}}, {"line": "Zn 2p of atom 32", "is": "a metal with a share of the trapped electrons", "neighbours": "O at 2.01, 2.05 and 2.08 Å; nearest metal Zn at 2.44 Å", "from_the_defect_Å": 4.5, "in_the_perfect_film": "O at 1.93, 2.00, 2.04 and 2.09 Å; nearest metal Zn at 2.83 Å", "moved_from_there_Å": 0.19, "s_electrons_gained_in_r²SCAN": 0.07, "initial-state_shift_in_r²SCAN_eV": 0.68, "of_which_the_change_from_the_perfect_film_eV": 0.92, "shift_with_the_hole_eV": {"r²SCAN": 0.1, "LAK": 0.09, "HSE06": 0.05}}], "other_atoms_within_4_Å": {"columns": "the atom (and its neighbours), its distance from the defect in Å, its initial-state shift in r²SCAN, and the change in that from the perfect film, in eV", "rows": ["O 80 (InZn2, was In2Zn2) 1.54 -0.54 -0.81", "Zn 59 (4 O) 2.54 0.26 0.06", "Zn 54 (5 O, was 4 O) 2.55 0.07 -0.16", "Zn 35 (5 O) 2.59 0.02 0.22", "O 103 (GaZn3) 2.86 0.52 0.04", "Zn 39 (4 O) 2.87 0.00 -0.10", "O 102 (Zn4) 2.99 0.26 -0.23", "O 131 (GaZn3) 3.00 0.23 -0.01", "O 120 (Ga2Zn) 3.00 0.15 -0.23", "O 117 (Zn4) 3.11 0.47 -0.17", "Zn 68 (4 O) 3.21 0.15 -0.13", "Ga 17 (5 O) 3.30 0.28 0.02", "In 7 (6 O, was 5 O) 3.49 -0.28 -0.36", "O 121 (GaZn3) 3.67 0.60 0.11", "Zn 71 (4 O) 3.69 -0.26 -0.10", "O 74 (InZn3) 3.74 -0.09 -0.01", "O 91 (Zn4) 3.85 -0.33 0.02", "Ga 22 (4 O) 3.94 -0.08 0.05", "O 149 (InGaZn2) 3.95 -0.26 -0.18"]}, "initial-state_shifts_in_r²SCAN_of_the_cell's_83_O_other_than_a_hydroxyl's": {"mean_change_from_the_perfect_film_of_the_10_within_4_Å_eV": -0.15, "greatest_eV": {"here": 0.65, "at_the_same_sites_in_the_perfect_film": 0.64}, "number_over_+0.8_eV": {"here": 0, "at_the_same_sites_in_the_perfect_film": 0}}, "rough_addition_to_the_shifts_beside_the_defect_if_it_were_alone,_with_no_background_or_free_carriers,_as_a_point_charge_in_the_film's_calculated_static_permittivity_eV": -0.23, "mean_seconds_for_one_hole_on_16_vCPUs,_with_the_last_two_starting_from_r²SCAN's_orbitals": {"the start in PBEsol": 232, "r²SCAN": 445, "LAK": 424, "HSE06": 2422}, "run_times": ["r²SCAN ground state, with core levels and field gradients, in VASP, 2 runs (156 to 157 atoms): 649 to 728 s each on 16 vCPUs (Intel Xeon).", "single points with a core hole in r²SCAN, then LAK, then HSE06, in VASP, 3 runs (157 atoms): 2,881 to 4,495 s each on 16 vCPUs (AMD EPYC, Intel Xeon).", "LAK ground state, with core levels and field gradients, in VASP (157 atoms): 526 s on 16 vCPUs (Intel Xeon).", "HSE06 ground state, with core levels and field gradients, in VASP (157 atoms): 2,804 s on 16 vCPUs (AMD EPYC)."]}